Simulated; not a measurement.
{"formula": "Ca2PdAu", "space_group": "P4/mmm", "property": "Bader charges", "method": {"name": "r²SCAN, with Bader's analysis of the density", "program": "our DFT code", "known_error": "In our tests on over 100 crystals, our DFT code's and VASP's mean charges of an element differed by 0.01 e in the median, and by about 0.3 e at most, in perchlorates, where our DFT code's match a calculation with all the electrons."}, "notes": ["A Bader charge is not an oxidation state: in a salt it's usually smaller, and in an alloy it also counts how the atoms share the space.", "Our own script averages the atoms' charges, and gives any maximum of the density on a bond between two like atoms of a non-metal or metalloid to those atoms.", "Electrons between the atoms, as in an electride, count as an atom's unless the density has a maximum there.", "The values leave out spin–orbit coupling."], "caution": "The crystal's structure or ground state is in some doubt; see the notes after the results.", "structure": {"cell": {"a": 3.57, "c": 7.069}, "sites": [["Ca", "2g", 0, 0, 0.2427], ["Pd", "1c", 0.5, 0.5, 0], ["Au", "1d", 0.5, 0.5, 0.5]], "relaxed_in": "r²SCAN", "starting_structure": "a calculated one from the Open Quantum Materials Database"}, "values": {"mean_charges_e": {"Ca": 1.36, "Pd": -1.39, "Au": -1.34}, "mean_basin_volumes_Å3": {"Ca": 13.7, "Pd": 30.4, "Au": 32.4}}, "ground_state": {"method": "r²SCAN", "program": "our DFT code", "energy_above_hull_meV_per_atom": 35, "magnetic_order": "none"}, "notes_on_the_results": {"notes": ["The remaining notes are on the crystal's structure and ground state.", "The crystal lies 35 meV per atom above another structure of this formula, one from Alexandria in space group P2_1/m."]}, "run_times": {"this_property": ["Our DFT code, r²SCAN single point with Bader charges (4 atoms, 2,366 k-points): 25 s on 4 vCPUs (Intel Xeon)."]}}